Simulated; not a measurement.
{"formula": "CdTe", "space_group": "F-43m", "property": "relaxed structure and ground state", "method": {"name": "PBE", "program": "dft", "in_general": "The crystal is relaxed with density functional theory in a plane-wave PAW code, using PBE, a GGA functional, with spin. DFT starts from a learned potential's guess (PET-MAD or PET-OMat) where that lies near the starting structure, and from the starting structure too where the guess goes far. A few collinear magnetic orders are tried wherever a moment survives, and the relaxation keeps the starting symmetry unless such an order lowers it. All this is at 0 K, for perfectly ordered crystals, without zero-point energy, spin–orbit coupling, a Hubbard U or long-range dispersion forces.", "caveats": ["Spin–orbit coupling, which is left out, may narrow or close this gap. In our tests on 257 tellurides, pooled over methods from PBE and r²SCAN to hybrids and G₀W₀, it took 0.2 eV off the gap in the median, and up to 0.6."]}, "values": {"volume_Å3_per_atom": 36.23, "density_g_per_cm3": 5.5, "formation_energy_eV_per_atom": -0.464, "band_gap_eV": 0.59, "least_direct_gap_eV": 0.59, "magnetic_order": "none"}, "structure": {"cell": {"a": 6.618}, "sites": [["Cd", "4a", 0, 0, 0], ["Te", "4c", 0.25, 0.25, 0.25]], "relaxed_in": "PBE", "starting_structure": "a measured one from the Crystallography Open Database", "before_relaxation": {"space_group": "F-43m", "cell": {"a": 6.48}, "sites": [["Cd", "4a", 0, 0, 0], ["Te", "4c", 0.25, 0.25, 0.25]]}}, "measured": ["Measured at an unlisted temperature: a = 6.480 Å (Wyckoff, Crystal Structures, volume 1, 1963; COD 9008840). The relaxed volume is 6.5% larger."], "notes_on_the_results": {"notes": ["Relaxed CdTe: space group F-43m, 2 atoms in the primitive cell, 36.23 Å³ per atom, 5.50 g/cm³", "Neighbours: Cd has 4 Te at 2.87 Å [CdTe₄ tetrahedron]. Te has 4 Cd at 2.87 Å.", "Formation energy: −0.464 eV per atom, from hcp Cd (space group P6_3/mmc) and trigonal Te (space group P3_121).", "Magnetism: no moments survive from a start with parallel spins.", "Band gap (PBE): 0.59 eV, direct, at Γ. Spin–orbit coupling, which is left out, may narrow or close this gap. In our tests on 257 tellurides, pooled over methods from PBE and r²SCAN to hybrids and G₀W₀, it took 0.2 eV off the gap in the median, and up to 0.6."]}, "run_times": {"this_calculation": ["PBE single point, 2 runs (2 atoms): 3 s (5×5×5 k-mesh, spin-polarised) and 3 s (12×12×12 k-mesh) on 4 vCPUs (Intel Xeon).", "PBE relaxation, 2 runs (2 atoms): 3 s (8×8×8 k-mesh, 2 steps) and 15 s (7×7×7 k-mesh, 5 steps) on 4 vCPUs.", "PBE single point with band energies, 2 runs (2 atoms, 7×7×7 k-mesh): 1 s (bands at 2 k-points) and 2 s (bands at 72 k-points) on 4 vCPUs (AMD EPYC).", "Together these used 1.8 vCPU-minutes."]}}